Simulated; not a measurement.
{"property": "core-level binding energies and their shifts (XPS)", "surface": "bare NiAl(110)", "species": "CF2 (difluorocarbene), after a reaction on the surface. It is split into CF (bonded to the surface's Al and Ni) and F (bonded to the surface's Al). Within the adsorbate 1 C–F bond opened.", "structure_from": "r²SCAN+rVV10 in our DFT code relaxed it, after a search with a learned potential. That search was for the whole adsorbate and met this product on the way, so other products may lie lower, and the barrier to it wasn't calculated. In that functional it lies at -3.45 eV from the clean slab and the free adsorbate.", "series": ["Core levels of the products of the adsorption of CFx on bare NiAl(110), changing the number of F", "Core levels of the products of the adsorption of CF2 on bare silicides and aluminides, changing the compound"], "slab": "The slab was cut from the bulk crystal, with 4 atomic layers. The lowest 2 are held at the bulk's places. Here its cell has 32 Ni, 32 Al, C and 2 F in all, on 0.92 nm², which makes 1.08 of the added species per nm².", "definition": "A binding energy is the energy that takes one electron out of that atom's core shell, with the other electrons relaxed and the nuclei held, as in the main line of an X-ray photoelectron spectrum (XPS). It counts from the Fermi level. For a shift from a gas, the clean face's work function is added. A shift is this line less the other, so that a positive one is a higher binding energy. Its initial-state part is the change in the depth of the shell's Kohn–Sham level without a hole, and its final-state part is the rest, which is negative where the hole is better screened. Satellites, multiplets and vibrations are left out.", "method": "Plane-wave PAW DFT in VASP 6.6.1, in r²SCAN, RPBE and PBEsol, all on that one structure, with a cutoff of 450 eV, real-space projectors, Gaussian smearing of 0.15 eV, a Γ-centred 3×3 mesh, and the Coulomb kernel cut off across the vacuum. The PAW files are Ni, Al_GW, C and F. Each energy is the difference of two self-consistent total energies, with and without the hole (ΔSCF). The hole is spherical and has no spin, and the rest of the core is frozen. The runs have no spin. The electron goes to the Fermi level. Our own classical correction, for a charge and its mirror image with the calculated dipole, takes out the repulsion of the hole's periodic images. Charges are Bader's, from critic2, and count the hole's own. They're only a rough guide to a shift, since a hole makes its atom's basin swell, and the border between two atoms of one element moves easily. So a species' gain of Bader electrons overstates what the hole draws from the slab, most of all where its atom is bonded to the surface. A bond here is a distance within about 0.4 Å of the sum of two covalent radii.", "scale": "The calculation gives only differences, so each functional is made to match one measured line of each element, which no shift depends on: F 1s at 694.31 eV in HF gas (as given by Beach, 1985); C 1s at 290.84 eV in CH4 gas (as given by Wang and Chong, 2025); Ni 2p3/2 at 852.8 eV from the Fermi level in NiAl (as given by Hsu et al., 1988); Al 2p3/2 at 72.7 eV from the Fermi level in aluminium (as given by Preobrajenski et al., 2021).", "known_errors": "Our lab check was on faces of metals, clean and with atoms or small molecules. r²SCAN missed 19 measured shifts of the substrate's own top atoms by 0.07 eV on average, or 20% of their mean size (RPBE by 0.06 eV and PBEsol by 0.06 eV), and by 0.1 at most, and had the right sign in 15 of the 15 of 0.2 eV or more. It missed 34 binding energies by 0.20 eV on average, or 0.05% (RPBE by 0.26 eV and PBEsol by 0.27 eV), and by 0.7 at most. In a change of those from one species or surface to another it missed by 0.29 eV, or 23% of the changes' mean size. That met our own marks. It had no case like this one, with such a species on this sort of substrate, so these values' errors may be larger. The scale of Al is set in a metallic crystal, and carries over to other materials less well. On such scales r²SCAN's binding energies of gases were off from measurements by -0.1 to +0.1 eV for Sn, -1.2 to -0.3 eV for Ti, -1.1 to -0.3 eV for Cr, +0.3 to +0.4 eV for Fe and +0.2 to +0.9 eV for Co (at most 0.3%), and no other element was tested. A distance between such a line and another element's has that error too, and shifts between like compounds should be surer. On the molecules by which we chose the PAW files, r²SCAN's shifts differed on average from those of all-electron PySCF, whose whole core relaxes, by 0.03 eV for F (3%; 8 molecules; 0.01 eV in the final-state part alone), 0.05 eV for C (1%; 10 molecules; 0.03 eV in the final-state part alone), 0.08 eV for Ni (8%; 3 molecules; 0.23 eV in the final-state part alone) and 0.15 eV for Al (6%; 6 molecules; 0.09 eV in the final-state part alone). In tests on Al, Cu or Ru, a line moved by 0.02 eV on average and 0.07 at most with the holes twice as far apart, at the same coverage (6 holes, in PBEsol); by 0.01 eV on average and 0.02 at most with a finer k-mesh (6 holes, in PBEsol); by 0.04 eV on average and 0.14 at most with a cutoff of 600 eV and exact projectors (6 holes, in r²SCAN). At the top of a tall species the holes' distance moved one by 0.11 eV. No thicker slab of a metal was tested. No shift of a surface species from a free molecule was checked against measurements, and such a one also has the error of the face's vacuum level. The lines are for this coverage, and include the field of the species in the other cells. In three PBEsol tests outside metals, a quarter of the coverage moved a line by 0.14 to 0.37 eV, or 14 to 27% of the species' change to the vacuum level. A line also depends on its structure: bonds 0.02 Å shorter moved one molecule's Hf 4f by 0.22 eV.", "substrate": {"about": "Its own lines are of a hole in a supercell of 128 atoms of the bulk crystal, at the slab's calculated lattice. The scales' crystals have lattices of their own, so even a pure metal's line can differ a little from the one that sets its scale.", "binding_energy_eV": {"Ni 2p3/2": {"r²SCAN": 852.87, "RPBE": 852.87, "PBEsol": 852.87}, "Al 2p3/2": {"r²SCAN": 72.42, "RPBE": 72.48, "PBEsol": 72.46}}, "clean_face's_work_function_eV": {"r²SCAN": 4.83, "RPBE": 4.62, "PBEsol": 4.81}, "work_function_with_the_species_in_r²SCAN_eV": 5.08}, "lines": [{"line": "F 1s", "atom": "F1", "which_is": "F, bonded to 2 Al of the surface", "atoms_like_it_with_itself": 1, "bond_lengths_ang": {"surface Al": [1.89, 1.9]}, "height_over_the_clean_face's_outermost_heavy_atom_ang": 1.4, "binding_energy_eV": {"r²SCAN": 684.82, "RPBE": 684.77, "PBEsol": 684.87}, "shifts": [{"from": "free CF2's F bonded to C", "eV": {"r²SCAN": -5.84, "RPBE": -5.96, "PBEsol": -5.85}, "initial-state_part_in_r²SCAN_eV": -1.86, "final-state_part_in_r²SCAN_eV": -3.98}], "in_r²SCAN": {"bader_charge_without_and_with_the_hole_e": [-0.94, -0.17], "species'_gain_of_bader_electrons_with_the_hole": 0.24, "correction_for_the_hole's_images_already_included_eV": -0.01}}, {"line": "C 1s", "atom": "C2", "which_is": "C in CF, bonded to F, and to 2 Ni and 2 Al of the surface", "atoms_like_it_with_itself": 1, "bond_lengths_ang": {"F": [1.38], "surface Ni": [1.9, 1.9], "surface Al": [2.15, 2.15]}, "height_over_the_clean_face's_outermost_heavy_atom_ang": 0.9, "binding_energy_eV": {"r²SCAN": 284.39, "RPBE": 284.48, "PBEsol": 284.71}, "shifts": [{"from": "free CF2's C bonded to 2 F", "eV": {"r²SCAN": -8.98, "RPBE": -8.78, "PBEsol": -8.59}, "initial-state_part_in_r²SCAN_eV": -2.63, "final-state_part_in_r²SCAN_eV": -6.35}], "in_r²SCAN": {"bader_charge_without_and_with_the_hole_e": [-0.68, -0.93], "species'_gain_of_bader_electrons_with_the_hole": 1.0, "correction_for_the_hole's_images_already_included_eV": 0.0}}, {"line": "F 1s", "atom": "F3", "which_is": "F in CF, bonded to C", "atoms_like_it_with_itself": 1, "bond_lengths_ang": {"C": [1.38]}, "height_over_the_clean_face's_outermost_heavy_atom_ang": 2.3, "binding_energy_eV": {"r²SCAN": 684.82, "RPBE": 684.89, "PBEsol": 684.97}, "shifts": [{"from": "free CF2's F bonded to C", "eV": {"r²SCAN": -5.84, "RPBE": -5.84, "PBEsol": -5.75}, "initial-state_part_in_r²SCAN_eV": -1.78, "final-state_part_in_r²SCAN_eV": -4.06}], "in_r²SCAN": {"bader_charge_without_and_with_the_hole_e": [-0.65, 0.0], "species'_gain_of_bader_electrons_with_the_hole": 0.74, "correction_for_the_hole's_images_already_included_eV": -0.03}}, {"line": "Ni 2p3/2", "atom": "Ni4", "which_is": "surface Ni bonded to 6 Al and 3 Ni, and to C of the species", "atoms_like_it_with_itself": 2, "bond_lengths_ang": {"Al": [2.41, 2.41, 2.41, 2.58, 2.59, 2.62], "Ni": [2.69, 2.87, 2.9], "species C": [1.9]}, "height_over_the_clean_face's_outermost_heavy_atom_ang": 0.0, "binding_energy_eV": {"r²SCAN": 852.83, "RPBE": 852.82, "PBEsol": 852.81}, "shifts": [{"from": "the substrate's own line", "eV": {"r²SCAN": -0.04, "RPBE": -0.05, "PBEsol": -0.06}, "initial-state_part_in_r²SCAN_eV": 0.04, "final-state_part_in_r²SCAN_eV": -0.08}], "in_r²SCAN": {"bader_charge_without_and_with_the_hole_e": [-1.14, -0.54], "correction_for_the_hole's_images_already_included_eV": 0.0}}, {"line": "Al 2p3/2", "atom": "Al5", "which_is": "surface Al bonded to 6 Ni and 3 Al, and to F of the species", "atoms_like_it_with_itself": 1, "bond_lengths_ang": {"Ni": [2.41, 2.47, 2.54, 2.56, 2.59, 2.7], "Al": [2.76, 2.94, 3.0], "species F": [1.9]}, "height_over_the_clean_face's_outermost_heavy_atom_ang": 0.1, "binding_energy_eV": {"r²SCAN": 72.9, "RPBE": 72.93, "PBEsol": 72.92}, "shifts": [{"from": "the substrate's own line", "eV": {"r²SCAN": 0.48, "RPBE": 0.46, "PBEsol": 0.46}, "initial-state_part_in_r²SCAN_eV": 0.62, "final-state_part_in_r²SCAN_eV": -0.14}], "in_r²SCAN": {"bader_charge_without_and_with_the_hole_e": [1.79, 0.46], "correction_for_the_hole's_images_already_included_eV": 0.0}}, {"line": "Al 2p3/2", "atom": "Al6", "which_is": "surface Al bonded to 6 Ni and 4 Al, and to C of the species", "atoms_like_it_with_itself": 2, "bond_lengths_ang": {"Ni": [2.44, 2.48, 2.53, 2.56, 2.58, 2.59], "Al": [2.85, 2.88, 2.95, 2.97], "species C": [2.15]}, "height_over_the_clean_face's_outermost_heavy_atom_ang": 0.0, "binding_energy_eV": {"r²SCAN": 72.47, "RPBE": 72.53, "PBEsol": 72.54}, "shifts": [{"from": "the substrate's own line", "eV": {"r²SCAN": 0.04, "RPBE": 0.05, "PBEsol": 0.08}, "initial-state_part_in_r²SCAN_eV": 0.23, "final-state_part_in_r²SCAN_eV": -0.19}], "in_r²SCAN": {"bader_charge_without_and_with_the_hole_e": [1.72, 0.31], "range_of_the_like_atoms'_initial-state_shifts_from_this_one_eV": [0.0, 0.06], "correction_for_the_hole's_images_already_included_eV": 0.0}}, {"line": "Al 2p3/2", "atom": "Al7", "which_is": "surface Al bonded to 6 Ni and 2 Al, and to F of the species", "atoms_like_it_with_itself": 1, "bond_lengths_ang": {"Ni": [2.48, 2.48, 2.56, 2.58, 2.58, 2.66], "Al": [2.76, 2.8], "species F": [1.89]}, "height_over_the_clean_face's_outermost_heavy_atom_ang": 0.1, "binding_energy_eV": {"r²SCAN": 72.92, "RPBE": 72.95, "PBEsol": 72.93}, "shifts": [{"from": "the substrate's own line", "eV": {"r²SCAN": 0.5, "RPBE": 0.47, "PBEsol": 0.47}, "initial-state_part_in_r²SCAN_eV": 0.63, "final-state_part_in_r²SCAN_eV": -0.13}], "in_r²SCAN": {"bader_charge_without_and_with_the_hole_e": [1.75, 0.39], "correction_for_the_hole's_images_already_included_eV": 0.0}}], "agreement_of_the_functionals": {"shifts_whose_sign_they_agree_on": 5, "shifts_whose_sign_they_disagree_on": 0, "other_shifts_within_0.1_eV_of_zero_in_one_or_more": 2, "their_mean_span": "0.10 eV, or 3% of the shifts' mean size"}, "clean_face's_top_atoms'_binding_energies_in_r²SCAN_eV": ["Al bonded to 6 Ni and 4 Al, 0.0 Å deep: 72.25", "Ni bonded to 6 Al and 4 Ni, 0.2 Å deep: 852.50", "Al bonded to 8 Ni and 6 Al, 2.1 Å deep: 72.27", "Ni bonded to 8 Al and 6 Ni, 2.1 Å deep: 852.83"], "structure": {"about": "In Å, with z along the outward normal. The atoms with lines are numbered, and the rest of the species and the slab's nearest atoms follow.", "cell_ang": [[11.43, 0.0, 0.0], [-5.715, 8.082, 0.0], [0.0, 0.0, 19.0]], "atoms": ["F1 0.00 0.00 0.00", "C2 4.32 2.06 -0.57", "F3 4.31 2.07 0.81", "Ni4 5.99 2.05 -1.47", "Al5 1.39 0.00 -1.30", "Al6 4.31 4.03 -1.44", "Al7 -1.37 0.03 -1.31", "Ni 2.65 2.06 -1.49", "Al 4.32 0.09 -1.43", "Al 7.21 2.07 -3.55", "Al 7.26 0.01 -1.41", "Al 7.26 4.11 -1.42", "Ni 5.74 5.98 -1.71", "Ni 2.89 -1.93 -1.64", "Ni -2.75 2.06 -1.65", "Ni 2.96 6.09 -1.66", "Ni 2.91 4.08 -3.55", "Ni 5.75 4.05 -3.56", "Ni 0.04 0.04 -3.47", "Ni 0.01 2.16 -1.71", "Al 4.33 2.06 -3.50", "Ni -2.80 0.04 -3.56", "Ni 2.91 0.07 -3.53", "Ni 5.76 0.07 -3.53", "Al 1.43 4.15 -1.43", "Al 4.33 6.10 -3.57", "Al 7.19 6.11 -3.55", "Al -1.39 2.08 -3.57", "Al 1.46 2.08 -3.57"]}, "run_times": ["the ground state of a slab in VASP, in PBEsol and then RPBE and then r²SCAN (67 atoms): 950 s on 16 vCPUs (AMD EPYC).", "a core hole of a slab in VASP, in PBEsol and then RPBE and then r²SCAN, 7 runs (67 atoms): 640 to 1,436 s each on 16 vCPUs (AMD EPYC, Intel Xeon)."]}